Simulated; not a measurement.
{"formula": "CrAsSe3", "space_group": "Pnma", "property": "Bader charges", "method": {"name": "r²SCAN+rVV10, with Bader's analysis of the density", "program": "our DFT code", "known_error": "In our tests on over 100 crystals, our DFT code's and VASP's mean charges of an element differed by 0.01 e in the median, and by about 0.3 e at most, in perchlorates, where our DFT code's match a calculation with all the electrons."}, "notes": ["Sites are numbered by element in the order of the structure's list, and are given only where an element's atoms differ by 0.05 e or more.", "A Bader charge is not an oxidation state: in a salt it's usually smaller, and in an alloy it also counts how the atoms share the space.", "Our own script averages the atoms' charges, and gives any maximum of the density on a bond between two like atoms of a non-metal or metalloid to those atoms.", "The remaining notes are on the crystal's structure and ground state.", "Without a U, the gap in r²SCAN+rVV10 of a compound with moments on an open d shell can be several times too narrow.", "r²SCAN+rVV10 can choose the wrong magnetic order, or give one to a crystal that really has none."], "values": {"mean_charges_e": {"Cr": 1.24, "As": 0.6, "Se": -0.61}, "charges_of_unlike_sites_e": {"Se1": -0.8, "Se2": -0.63, "Se3": -0.41}, "mean_basin_volumes_Å3": {"Cr": 10.6, "As": 20.7, "Se": 27.1}}, "structure": {"cell": {"a": 9.336, "b": 3.676, "c": 13.117}, "sites": [["Cr", "4c", 0.1547, 0.25, 0.0419], ["As", "4c", 0.0491, 0.25, 0.6464], ["Se", "4c", -0.0019, 0.25, 0.8883], ["Se", "4c", 0.1705, 0.25, 0.4797], ["Se", "4c", 0.293, 0.25, 0.2089]], "relaxed_in": "r²SCAN+rVV10", "starting_structure": "a calculated one from the Alexandria database"}, "ground_state": {"method": "r²SCAN+rVV10", "program": "our DFT code", "energy_above_hull_meV_per_atom": 0, "magnetic_order": "ferromagnetic"}, "run_times": {"this_property": ["Our DFT code, r²SCAN+rVV10 single point with Bader charges (20 atoms, 80 k-points, spin-polarised): 36 s on 16 vCPUs (AMD EPYC)."]}}